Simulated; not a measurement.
{"formula": "Ti3Tc2Ag", "space_group": "P4/mmm", "property": "orbital make-up of the electronic states", "method": {"name": "r²SCAN, with Löwdin's projections of the states", "program": "our DFT code", "known_error": "In our tests on 61 crystals, our DFT code and VASP agreed within 0.05 eV on a centre and 1 point on a share nine times in ten, but another choice of orbitals often changes a share by 10 to 60% of itself, and typically moves a centre by 0.1 eV, or by 0.3 for an early metal's d and 0.7 for a metal's p."}, "notes": ["Our DFT code projects the states on free atoms' orbitals, made orthogonal by Löwdin's method, and our own script averages over energy, so counts and shares are approximate.", "A shell's centre is the mean energy of the middle 80% of its filled states, over all its element's atoms, and its marks are the means around their 10% and 90% points. Its count includes its share of the bonds, so a formally empty shell has one too.", "Energies are from the Fermi level, and states are counted down to −12 eV, or −17 for Ti 3d. A shell may have gaps between its marks, so its centre is a mean and needn't be a level. Weight in a distant band can pull a mark far out, and the centre too.", "Densities of states are of both spins, and are converged to about 5%, except beside narrow peaks and in dips. Those at the Fermi level are averaged over about 0.1 eV, so beside a steep edge they take in its tail.", "The rest of the states lies in shells that aren't named, such as most elements' outer s, or in no orbital, as between the atoms. Most metals' empty p shells aren't projected on, so their neighbours' counts and shares take in part of that weight."], "values": {"filled_shells": {"Ti 3d": {"electrons_per_atom": 2.8, "centre_eV": -2.0, "lower_mark_eV": -4.1, "upper_mark_eV": -0.5}, "Tc 4d": {"electrons_per_atom": 6.3, "centre_eV": -2.27, "lower_mark_eV": -3.8, "upper_mark_eV": -0.9}, "Ag 4d": {"electrons_per_atom": 9.7, "centre_eV": -5.53, "lower_mark_eV": -6.1, "upper_mark_eV": -4.4}}, "states_at_the_fermi_level_per_eV_per_atom": 0.71, "mean_states_per_eV_per_atom_in_ranges_from_the_fermi_level": {"−1.5 to 0 eV": 0.87, "−0.3 to 0 eV": 0.58, "0 to 0.3 eV": 0.89, "0 to 1.5 eV": 0.75}, "shares_at_the_fermi_level_percent": {"Ti 3d": 61, "Tc 4d": 13, "Ag 4d": 3, "the rest": 23}, "states_at_the_fermi_level_per_eV_per_atom_of_its_element": {"Ti 3d": 0.86, "Tc 4d": 0.28, "Ag 4d": 0.13}}, "structure": {"cell": {"a": 3.134, "c": 9.558}, "sites": [["Ti", "1a", 0, 0, 0], ["Ti", "2g", 0, 0, 0.3082], ["Tc", "2h", 0.5, 0.5, 0.1647], ["Ag", "1d", 0.5, 0.5, 0.5]], "relaxed_in": "r²SCAN", "starting_structure": "a calculated one from the Open Quantum Materials Database"}, "ground_state": {"method": "r²SCAN", "program": "our DFT code", "energy_above_hull_meV_per_atom": 0, "magnetic_order": "none"}, "notes_on_the_results": {"notes": ["Within 1.5 eV of the Fermi level the density of states, per eV and atom and averaged over about 0.1 eV, is highest (1.31) at the lower end of that range. Within 1.5 eV of the Fermi level it is lowest (0.48) at +0.65 eV."]}, "run_times": {"this_property": ["Our DFT code, r²SCAN single point with density of states (6 atoms, 484 k-points, 3,087-point k-mesh for the density of states): 50 s on 4 vCPUs (Intel Xeon)."]}}